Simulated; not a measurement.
{"formula": "BaCaFeN2", "space_group": "C2/m", "property": "refractive index and optical absorption", "method": {"name": "r²SCAN by independent particles, moved to HSE06's gap, without excitons, local fields, phonons or spin–orbit coupling", "program": "dft", "known_error": "We have no test on magnets, and in our tests on 54 other crystals with direct gaps over 1.2 eV, it missed the refractive index measured below the gap by 3% on average."}, "notes": ["In a magnet one shift for all transitions is crude, and those within an ion's own shell, which colour many such crystals, are missing.", "HSE06 can open a false gap in a magnetic chalcogenide, pnictide or intermetallic compound of V, Cr, Fe, Co or Ni that is really a metal, or make a real gap far too wide: in one of our tests three times the measured one.", "The onsets share the error of HSE06's gap. In our tests on 44 magnetic insulators of 3d metals, HSE06 missed the measured gap, mostly an edge of absorption, by 0.7 eV on average, and was usually too wide.", "The remaining notes are on the crystal's structure and ground state.", "r²SCAN can choose the wrong magnetic order, or give one to a crystal that really has none.", "r²SCAN puts the magnetic metals Cr, Fe and Co too low in energy beside many of their compounds, so this crystal's energy above the hull may be too high."], "caution": "The crystal's structure or ground state is in some doubt; see the notes after the results.", "values": {"refractive_index_at_long_wavelengths": 2.72, "electronic_permittivity": 7.39, "refractive_index_at_589_nm": 3.34, "refractive_index_at_589_nm_by_polarisation": {"at 3° from a": 2.86, "along b": 3.33, "nearly perpendicular to the ab plane": 3.84}, "birefringence_at_long_wavelengths": 0.407, "birefringence_at_589_nm": 0.987, "abbe_number": null, "onset_of_direct_absorption_at_1_per_μm_eV": 1.73, "onset_above_band_gap_eV": 0.03, "onset_of_direct_absorption_at_10_per_μm_eV": 1.82, "direct_absorption_at_589_nm_per_μm": 16, "efficiency_of_an_ideal_solar_cell_0.5_μm_thick_by_direct_absorption_percent": 27.8}, "structure": {"cell": {"a": 12.514, "b": 4.984, "c": 8.276, "beta": 130.36}, "sites": [["Ba", "4i", 0.0765, 0, 0.3562], ["Ca", "4i", 0.3089, 0, 0.1631], ["Fe", "4i", 0.3745, 0, 0.8845], ["N", "4i", 0.1919, 0, 0.784], ["N", "4i", 0.4917, 0, 0.8177]], "relaxed_in": "r²SCAN", "starting_structure": "a calculated one, made by putting other elements into a structure from the Materials Project or the Crystallography Open Database and relaxing it with the learned potential PET-OMat"}, "ground_state": {"method": "r²SCAN", "program": "dft", "energy_above_hull_meV_per_atom": 35, "magnetic_order": "antiferromagnetic"}, "notes_on_the_results": {"notes": ["Every transition is moved up by 0.65 eV, which makes the least direct gap 1.73 eV, as in HSE06. The band gap in HSE06 is 1.70 eV, and without phonons nothing is absorbed between the two.", "The transition across r²SCAN's least direct gap is weak: its Kane energy 2|p|²/m is 0.10 eV, as a mean over polarisations. No transition at that point up to 3.0 eV higher has a mean Kane energy of 1 eV. But absorption is strong just above that gap, so the transition across the least direct gap doesn't describe the edge.", "The polarisations' onsets lie close together: their spread, from where one reaches 1 per μm to where all do, is 0.04 eV.", "Up to 9 eV, the mean ε₂, smoothed, has peaks of 6.0 at 2.2 eV and 7.1 at 4.2 eV.", "Light of 589 nm lies above the direct gap, so the index there is the real part of a complex one, which we haven't tested and which can change fast with the wavelength. The mean index doesn't rise from 656 nm to 486, where it is 3.36 and 2.75, so it has no Abbe number.", "Sunlight (AM1.5G) offers 22.6 mA/cm² above the band gap of 1.70 eV, of which a film 500 nm thick on a mirror, with no reflection at its front, absorbs 21.6. With only the radiative loss of a perfect absorber with that gap, a film's efficiency would be 27.8%.", "The remaining notes are on the crystal's structure and ground state.", "Without a U, the gap in r²SCAN of a compound with moments on an open d shell can be several times too narrow."]}, "run_times": {"this_property": ["HSE06 single point with band energies (20 atoms, 30 k-points, bands at 9 k-points, spin-polarised): 1.7 min on 16 vCPUs (AMD EPYC).", "r²SCAN single point with independent-particle optics, 2 runs (20 atoms, 120 k-points, spin-polarised): 40 s (1 k-point for the optics, 88 empty bands) and 22 min (136 empty bands) on 16 vCPUs (AMD EPYC).", "Together these used 6.4 vCPU-hours."]}}